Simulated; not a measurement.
{"formula": "Tl2Mn(SO4)2·6H2O", "space_group": "P2_1/c", "property": "lattice thermal conductivity", "of": {"temperature_K": 300}, "method": {"name": "the phonons' Boltzmann equation with three-phonon, four-phonon and isotope scattering but none by spins, and wave-like tunnelling between branches, on forces from r²SCAN+U+rVV10", "program": "The DFT code, phono3py 4.13 and FourPhonon 1.3, with our own scripts for the force constants", "known_error": "In our tests near 300 K, some in PBEsol, crystals that were too anharmonic for this method or had imaginary modes came out at 0.3 to 4 times the measured value."}, "notes": ["The crystal is taken as perfectly ordered, and any mixing of its elements on one kind of site, as in a solid solution, would usually lower the conductivity, and greatly if their masses differ widely.", "The forces are those of the ferromagnetic state that was calculated, at 0 K. Heat that the spins carry is left out, and so is their scattering of phonons. That scattering would lower the lattice's part, above all where the spins are disordered. In our test at 300 K, MnF₂, MnO and MnTe, and NiO and Fe₂O₃ with a U, came out at 0.7 to 1.4 times their measured conductivities, but Cr₂O₃ at 3.4 times.", "Wavevectors q are in the reciprocal axes of the conventional cell.", "The vibrations are calculated without spin–orbit coupling, which can shift them with such heavy atoms.", "The remaining notes are on the crystal's structure and ground state.", "In our tests on oxides of divalent Mn or Ni, the gap in r²SCAN with a U was mostly too narrow, by up to 1.8 eV.", "With spin–orbit coupling a gap in r²SCAN+U+rVV10 is usually too narrow, so it needn't be nearer the real one than the gap without.", "r²SCAN+U+rVV10 can choose the wrong magnetic order, or give one to a crystal that really has none."], "caution": "Some of these results are doubtful; see the notes after them.", "structure": {"cell": {"a": 6.144, "b": 12.361, "c": 9.17, "beta": 106.44}, "sites": [["Tl", "4e", 0.3549, 0.1528, 0.6433], ["Mn", "2a", 0, 0, 0], ["H", "4e", 0.007, 0.694, 0.6509], ["H", "4e", 0.0698, 0.6016, 0.7759], ["H", "4e", 0.0964, 0.1258, 0.2598], ["H", "4e", 0.328, 0.0936, 0.2277], ["H", "4e", 0.335, 0.6517, 0.5229], ["H", "4e", 0.3564, 0.5631, 0.4065], ["S", "4e", 0.2623, 0.6297, 0.087], ["O", "4e", 0.0284, 0.1192, 0.8269], ["O", "4e", 0.0469, 0.6724, 0.1087], ["O", "4e", 0.1692, 0.1136, 0.1789], ["O", "4e", 0.2156, 0.5607, 0.9503], ["O", "4e", 0.3175, 0.5736, 0.5021], ["O", "4e", 0.383, 0.5637, 0.2215], ["O", "4e", 0.4111, 0.7214, 0.0735]], "relaxed_in": "r²SCAN+U+rVV10 (U = 1.7 eV on Mn)", "starting_structure": "a calculated one from the Materials Project"}, "values": {"conductivity_W_per_m_K": null}, "ground_state": {"method": "r²SCAN+U+rVV10", "program": "dft", "energy_above_hull_meV_per_atom": 0, "magnetic_order": "ferromagnetic", "kind_of_order_is_decided_in_this_method": false}, "notes_on_the_results": {"notes": ["The conductivity isn't settled, since the calculation gives its phonons a mean width of 27.1% of their frequencies, counting none as over 100%, which is too wide for the method, whose limit is 8%. That width may be the method's error, since the crystal has stiff bonds, with phonons up to 3508 cm⁻¹, and where such bonds swing, as in a molecular ion, this method can overstate four-phonon scattering. Without four-phonon scattering, whose calculated rates are unsure once they are so high, the mean width would be 7.8%. The fitted force constants give no imaginary phonon.", "The solution itself came to 1.04 W/(m K), as a mean over directions. That and the figures below may be far off, and count as no values. In our tests, crystals that were too anharmonic mostly came out at 0.4 to 0.9 times their measured conductivities, but CuI at 4 times. The force constants were fitted to the forces in 70 randomly displaced supercells, with Born charges found by perturbation theory with PBEsol+U, on the crystal as relaxed in that, with a U of 3.9 eV on Mn.", "By direction, the solution came to 0.90 W/(m K) along a, 1.05 along b and 1.18 along c.", "The heat capacity is 2.09 MJ/(m³ K). In displacements as large as classical thermal motion's, the cubic forces are 17% of the harmonic ones. The strongest bonds set that figure, which says little of a loosely held atom. Over all the modes, most of which carry little heat, the phonons' widths are on average 27.1% of their frequencies, and would be 7.8% without four-phonon scattering. Four-phonon collisions make 49% of the scattering of those that carry the heat.", "Half of the heat is carried by phonons below 34 cm⁻¹, and nine tenths below 259, in a spectrum that reaches 3508 and whose widest gap runs from 1668 to 3252. Half is carried by free paths of over 0.55 nm, in modes that hold 2.2% of the heat capacity. Half is carried by phonons that are faster than 0.97 km/s, and half by those that live longer than 0.90 ps. These medians follow whichever modes still carry the heat, so more scattering can raise them.", "By frequency, in steps of 50 cm⁻¹ from zero, the shares of the heat are 58, 12, 8, 8, 3, 3, 2 and 2%, with 4% above 400. By branch, counted from the lowest at each wavevector, the first 6 carry 20, 19, 4, 3, 2 and 2%, and the other 180 together 51%.", "These are the 8 modes with the largest shares of the heat on this mesh of 45 wavevectors, each with its number of equivalent wavevectors, its frequency, speed and lifetime, and their joint share: branch 2 at q = (0, 1/3, 0), ×2, 13 cm⁻¹, 1.4 km/s, 7.0 ps, 7.9%; branch 2 at q = (1/5, 1/3, 0), ×4, 22 cm⁻¹, 1.3 km/s, 2.7 ps, 5.6%; branch 1 at q = (0, 1/3, 0), ×2, 8 cm⁻¹, 1.1 km/s, 6.4 ps, 4.6%; branch 1 at q = (1/5, 1/3, 0), ×4, 19 cm⁻¹, 1.3 km/s, 2.3 ps, 4.5%; branch 1 at q = (1/5, 0, 0), ×2, 13 cm⁻¹, 1.3 km/s, 3.2 ps, 3.8%; branch 1 at q = (1/5, 0, −1/3), ×2, 15 cm⁻¹, 1.4 km/s, 1.4 ps, 2.2%; branch 1 at q = (0, 1/3, 1/3), ×4, 23 cm⁻¹, 1.0 km/s, 1.4 ps, 2.0%; branch 3 at q = (0, 1/3, 0), ×2, 19 cm⁻¹, 1.1 km/s, 3.6 ps, 1.9%. The modes nearest Γ also stand for the longer waves that the mesh misses, so their shares, and those of the lowest frequencies, depend on the mesh. The four-phonon rates are sampled at random, so the lifetime and share of a mode that is scattered mostly that way can be far off.", "It would be 10% higher without four-phonon scattering, the same with one isotope of each element, and the same by relaxation times, which treat every collision as resisting the flow. Tunnelling between modes gives 93% of it, or 0.97 W/(m K), which is left out of the shares of the heat above. In grains of 100 nm, whose walls scatter every phonon, it is 1.04 W/(m K), or 100% as much. That includes 0.97 W/(m K) of tunnelling, which was calculated again with the walls' scattering added to the modes' widths. Of the heat in those grains, tunnelling aside, half is carried below 35 cm⁻¹ and nine tenths below 262, and the lowest three branches carry 42%. With tunnelling, the conductivity within such a grain is 0.90 W/(m K) along a, 1.05 along b and 1.18 along c. Tunnelling isn't calculated again for the mean values without four-phonon scattering and with one isotope of each element, but is held at 0.97 W/(m K).", "By the fitted force constants, the lowest optical mode at Γ is 26 cm⁻¹, moving the atoms mostly along a, with 62% of its kinetic energy on Tl and 23% on O; and the lowest mode of the waves that double the cell, at q = (0, 1/2, 0), is 13 cm⁻¹, moving the atoms mostly along a, with 56% of its kinetic energy on Tl and 28% on O. Under 40 cm⁻¹ the fit can be off by tens of cm⁻¹, and can hide a weak instability. A mode can be low because its atoms are heavy, so these shares needn't show which atom is held most loosely.", "At 300 K its phonons are strongly damped. Heat then also shifts their frequencies, which is left out, and can change the value by a third or more. The widths and the four-phonon share may be too high, and the conductivity too low, since the crystal has stiff bonds, with phonons up to 3508 cm⁻¹, and where such bonds swing, as in a molecular ion, this method can overstate four-phonon scattering. Hydrogen's zero-point motion is large, and its effect on the force constants is left out. In our test, r²SCAN gave LiH 1.5 times its measured conductivity, and NaH 3 times a pressed pellet's.", "A separate calculation of its harmonic spectrum, by frozen waves, found no imaginary mode at its own wavevectors.", "The remaining notes are on the crystal's structure and ground state.", "The crystal's strongest bonds, judged by their lengths, formed layers before its relaxation, and now form a three-dimensional network.", "The magnetic order is undecided, since the lowest states are too close to rank with confidence.", "The ground state's band edges weren't searched for again with spin–orbit coupling, so its gap with that may be too wide."]}, "run_times": {"this_property": ["Drawing of randomly displaced supercells: 12 s on 4 vCPUs (Intel Xeon).", "r²SCAN+U+rVV10 single point, 74 runs (spin-polarised): from 20 s (186 atoms, 1 k-point) to 3.0 min (310 atoms, 4 k-points) on 16 vCPUs (Intel Xeon), summing to 77 min.", "PBEsol+U single point (62 atoms, 12 k-points, spin-polarised): 14 s on 16 vCPUs (Intel Xeon).", "PBEsol+U relaxation, 2 runs (62 atoms, spin-polarised): 63 s (12 k-points, 10 steps) and 73 s (63 k-points, 2 steps) on 16 vCPUs (Intel Xeon).", "PBEsol+U single point with band energies, 3 runs (62 atoms, 63 k-points, spin-polarised): from 64 s (bands at 17 k-points) to 2.7 min (bands at 71 k-points) on 16 vCPUs (Intel Xeon), summing to 4.8 min.", "PBEsol+U DFPT permittivity and Born charges with their ground state (62 atoms, 12 k-points, further k-points of its own for the field's response, spin-polarised): 3.0 min on 16 vCPUs (Intel Xeon).", "phono3py and FourPhonon, phonon Boltzmann transport with three-phonon scattering and randomly sampled four-phonon processes, after a fit of force constants to given forces (62 atoms, 45 three-phonon q-points): 33 min on 32 vCPUs (Intel Xeon).", "Together these used 41 vCPU-hours."]}}